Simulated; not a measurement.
{"formula": "BiRhTeO6", "space_group": "P-31c", "property": "band gap under pressure", "method": {"name": "r²SCAN, from cells of slightly less and more volume with the shape and atoms relaxed, at 0 K", "program": "dft", "known_error": "In our tests of r²SCAN on nine mostly stiff crystals without moments, the gap's dE/d ln V was on average 1.0 eV from the measured one and its dE/dP 7 meV per GPa, though a soft crystal's error per GPa can be many times that."}, "notes": ["The slopes leave out spin–orbit coupling, which can change them.", "The remaining notes are on the crystal's structure and ground state.", "In our tests on compounds of Rh, Ir, Pd, Pt or Au with oxygen or a halogen, the gap in r²SCAN was typically 30 to 50% narrower than HSE06's, which may itself be too wide.", "With spin–orbit coupling a gap in r²SCAN is usually too narrow, so it needn't be nearer the real one than the gap without."], "values": {"gap_slope_with_pressure_meV_per_GPa": 11.9, "gap_slope_with_log_volume_eV": -1.75, "least_direct_gap_slope_with_log_volume_eV": -2.76, "hydrostatic_bulk_modulus_GPa": 147}, "structure": {"cell": {"a": 5.24, "c": 9.946}, "sites": [["Bi", "2b", 0, 0, 0], ["Rh", "2c", "1/3", "2/3", 0.25], ["Te", "2d", "2/3", "1/3", 0.25], ["O", "12i", 0.012, 0.3706, 0.6414]], "relaxed_in": "r²SCAN", "starting_structure": "a calculated one from the Alexandria database"}, "ground_state": {"method": "r²SCAN", "program": "dft", "energy_above_hull_meV_per_atom": 0, "band_gap_eV": 1.4, "band_gap_with_spin_orbit_eV": 1.22, "magnetic_order": "none"}, "notes_on_the_results": {"notes": ["With 2% less and more volume (steps of 0.02 in ln V), and the shape and atoms relaxed, the pressure changes by +3.07 and −2.81 GPa, which is a bulk modulus of 147 GPa. Each 1% of volume changes a by 0.19% and c by 0.61%.", "The r²SCAN gap changes by +33 meV when squeezed and by −37 meV when stretched, so dE/d ln V is −1.75 eV and dE/dP is 11.9 meV per GPa.", "The least direct gap changes by +52 meV when squeezed and by −58 meV when stretched, so its dE/d ln V is −2.76 eV and its dE/dP is 18.8 meV per GPa."]}, "run_times": {"this_property": ["r²SCAN relaxation in a fixed cell, 5 runs (18 atoms, 196 k-points): from 9 s (2 steps) to 17 s (4 steps) on 16 vCPUs (AMD EPYC), summing to 61 s.", "r²SCAN single point with band energies, 3 runs (18 atoms, 48 k-points): from 17 s (bands at 31 k-points) to 19 s (bands at 33 k-points) on 4 vCPUs (AMD EPYC), summing to 53 s.", "Together these used 20 vCPU-minutes."]}}